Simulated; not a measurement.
{"formula": "La4FeSb2Se10", "space_group": "Pbcm", "property": "relaxed structure and ground state", "method": {"name": "BLYP", "program": "dft", "in_general": "The crystal is relaxed with density functional theory in a plane-wave PAW code, using BLYP, a GGA functional, with spin. DFT starts from a learned potential's guess (PET-MAD or PET-OMat) where that lies near the starting structure, and from the starting structure too where the guess goes far. A few collinear magnetic orders are tried wherever a moment survives, and the relaxation keeps the starting symmetry unless such an order lowers it. All this is at 0 K, for perfectly ordered crystals, without zero-point energy, spin–orbit coupling, a Hubbard U or long-range dispersion forces."}, "caution": "Some of these results are doubtful; see the notes after them.", "structure": {"cell": {"a": 16.21, "b": 8.28, "c": 14.117}, "sites": [["La", "4c", 0.1241, 0.25, 0], ["La", "4c", 0.6262, 0.25, 0], ["La", "4d", 0.1932, 0.6198, 0.25], ["La", "4d", 0.4385, 0.374, 0.25], ["Fe", "4c", 0.3773, 0.25, 0], ["Sb", "4d", 0.0327, 0.9554, 0.25], ["Sb", "4d", 0.282, 0.0413, 0.25], ["Se", "4d", 0.1255, 0.2327, 0.25], ["Se", "4d", 0.3744, 0.7603, 0.25], ["Se", "8e", 0.049, 0.573, 0.1023], ["Se", "8e", 0.2073, 0.5941, 0.6021], ["Se", "8e", 0.2931, 0.0782, 0.6024], ["Se", "8e", 0.4656, 0.0933, 0.1053]], "relaxed_in": "BLYP", "starting_structure": "a measured one from the Crystallography Open Database", "before_relaxation": {"space_group": "Pbcm", "cell": {"a": 15.596, "b": 7.869, "c": 13.96}, "sites": [["La", "4c", 0.1208, 0.25, 0], ["La", "4c", 0.6236, 0.25, 0], ["La", "4d", 0.188, 0.6262, 0.25], ["La", "4d", 0.4354, 0.371, 0.25], ["Fe", "4c", 0.3764, 0.25, 0], ["Sb", "4d", 0.034, 0.9507, 0.25], ["Sb", "4d", 0.2842, 0.0493, 0.25], ["Se", "4d", 0.1292, 0.2439, 0.25], ["Se", "4d", 0.3706, 0.7579, 0.25], ["Se", "8e", 0.0444, 0.5813, 0.1029], ["Se", "8e", 0.207, 0.5836, 0.6026], ["Se", "8e", 0.2885, 0.0756, 0.6027], ["Se", "8e", 0.4652, 0.0824, 0.1061]]}}, "values": {"volume_Å3_per_atom": 27.86, "density_g_per_cm3": 5.77, "formation_energy_eV_per_atom": -1.245, "band_gap_eV": 0.13, "least_direct_gap_eV": 0.13, "magnetic_order": "antiferromagnetic", "net_spin_moment_μB_per_formula_unit": 0.0, "largest_atomic_spin_moment_μB": 3.1}, "measured": ["Measured at an unlisted temperature: a = 15.596 Å, b = 7.869 Å and c = 13.960 Å (Zhao et al., Inorganic Chemistry, 2009; COD 4303799). The relaxed volume is 10.6% larger. In the measured cell, the relaxed fractional coordinates put every atom within 0.11 Å of its measured place. One La atom's nearest Sb in the measured crystal lies at 3.46 Å, and in the relaxed one those two lie 3.74 Å apart. Either the calculation or the measurement may be at fault, since published coordinates are often much less sure than the cell."], "notes_on_the_results": {"notes": ["Relaxed La₄FeSb₂Se₁₀: space group Pbcm, 68 atoms in the primitive cell, 27.86 Å³ per atom, 5.77 g/cm³", "Neighbours: La1 has 10 Se at 3.27 to 3.53 Å. La2 has 10 Se at 3.27 to 3.54 Å. La3 has 8 Se at 3.11 to 3.39 Å and 3 Sb (1 at 3.77, 1 at 3.81 and 1 at 3.91 Å). La4 has 8 Se at 3.13 to 3.36 Å and 1 Sb at 3.74 Å. Fe has 4 Se (2 at 2.44 and 2 at 2.45 Å) [FeSe₄ tetrahedron, angles 106 to 112°]. Sb1 has 4 Se (2 at 2.65, 1 at 2.74 and 1 at 3.16 Å) and 2 La at 3.81 and 3.91 Å [SbSe₄, all to one side, with angles of 79, 88, 103 and 159°; 2 more Se at 3.54 Å]. Sb2 has 4 Se (2 at 2.66, 1 at 2.77 and 1 at 2.99 Å) and 2 La at 3.74 and 3.77 Å [SbSe₄, all to one side, with angles of 81, 84, 103 and 155°]. Se1 has 3 Sb (1 at 2.74, 1 at 2.99 and 1 at 3.16 Å) and 3 La (1 at 3.39 and 2 at 3.53 Å). Se2 has 1 Sb at 2.77 Å and 5 La at 3.16 to 3.53 Å. Se3 and Se4 have 1 Sb at 2.65 to 2.66 Å and 3 La at 3.16 to 3.48 Å. Se5 and Se6 have 1 Fe at 2.44 to 2.45 Å and 4 La at 3.11 to 3.54 Å. The shortest La–Fe distance is 3.81 Å.", "Formation energy: −1.245 eV per atom, from double hcp La (space group P6_3/mmc), ferromagnetic bcc Fe (space group Im-3m), rhombohedral Sb (space group R-3m) and trigonal Se (space group P3_121).", "Magnetism: antiferromagnetic, with no net moment. Spins are opposed in all of the Fe–Fe pairs at 5.74 Å and in none at 7.06 Å. The spins form alternating (010) layers, 4.1 Å apart. The moments within atomic spheres, whose radii are about 0.4 of each atom's shortest bond and so grow with it, are Fe ±3.10, Se5 ±0.06, Se6 ±0.07 μB.", "This is the lowest state found from 16 collinear starts. On the structure relaxed from parallel spins, rougher runs with fewer k-points give the states these energies in meV per Fe, by the share of Fe–Fe pairs that are opposed: all at 5.74 Å, none at 7.06 Å and none at 12.91 Å, −3.3; this order (all at 5.74 Å, none at 7.06 Å and all at 12.91 Å), −3.2; half at 5.74 Å, none at 7.06 Å and half at 12.91 Å, −1.3; parallel, 0. With the full k-points, and relaxed only where that promised a gain, this state lies 3.1 meV per Fe below parallel spins. Relaxing this order promised next to no gain, so its structure is the one to which the parallel start relaxed. The order that is lowest in the list has no final run to set against this one, so the pattern of the opposed spins is in doubt. The list leaves out further states, from +0.2 up.", "Band gap (BLYP): 0.13 eV, direct, at the zone-boundary point k = (0, 0.5, 0). Here k is in the reciprocal axes of the conventional cell."], "on_the_method": {"caveats": ["Relaxing this order promised next to no gain, so its structure is the one to which the parallel start relaxed. The order that is lowest in the list has no final run to set against this one, so the pattern of the opposed spins is in doubt."]}}, "run_times": {"this_calculation": ["The learned potential PET-OMat, first guess at the structure, which DFT may not use (68 atoms): 9 s on 4 vCPUs (AMD EPYC).", "BLYP single point, 14 runs: from 32 s (68 atoms, 24 k-points, light settings) to 4.0 min (136 atoms, 12 k-points, spin-polarised, light settings) on 16 vCPUs, summing to 32 min.", "BLYP single point, 6 runs (136 atoms, spin-polarised, light settings): from 3.3 min to 6.8 min (both of those: 16 k-points) on 32 vCPUs, summing to 30 min.", "BLYP relaxation, 2 runs (68 atoms, spin-polarised): 1.7 min (24 k-points, 2 steps) and 3.8 min (12 k-points, 13 steps) on 16 vCPUs (AMD EPYC).", "BLYP single point with band energies, 2 runs (68 atoms, 24 k-points, spin-polarised): 5.0 min (bands at 13 k-points) and 10 min (bands at 40 k-points) on 16 vCPUs (AMD EPYC).", "Together these used 30 vCPU-hours."]}}